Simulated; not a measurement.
{"formula": "GaAl4Sb5", "space_group": "Imm2", "property": "Seebeck coefficient against doping and temperature", "of": {"carriers": "electrons"}, "method": {"name": "Boltzmann equation at a constant relaxation time, on r²SCAN's bands with spin–orbit coupling and without rVV10", "program": "The DFT code and BoltzTraP2 26.3.1", "known_error": "In our only tests with gaps over 1 eV in r²SCAN, on three oxides and TiCoSb, whose gaps reach 2.2 eV, it fell short of all 14 measured coefficients, typically by a third. Our checks add no k-points between the lines that a note describes, so a value can occasionally be off by several times what they show, above all where many bands cross near an edge, as in a supercell."}, "notes": ["Each mass is that of one parabolic band with as many electrons and the same conductivity or Seebeck coefficient.", "The values without an axis are for grains of all orientations side by side.", "While one sign of carrier conducts, the coefficient depends on how the relaxation time changes with energy, and not on its length. The second set of values has scattering in proportion to the density of states, which in doped crystals missed measurements by more, nearly always falling short, and sometimes had the wrong sign.", "Doping only moves the Fermi level in the static crystal's bands, which is crude at 10²¹ per cm³. Phonon drag and polarons are left out, and whether the crystal can be so doped or so heated isn't calculated.", "The remaining notes are on the crystal's structure and ground state.", "The gap in r²SCAN+rVV10 is typically 20 to 30% too narrow, by our tests.", "With spin–orbit coupling a gap in r²SCAN+rVV10 is usually too narrow, so it needn't be nearer the real one than the gap without."], "structure": {"cell": {"a": 4.35, "b": 21.729, "c": 6.142}, "sites": [["Ga", "2a", 0, 0, 0], ["Al", "4d", 0, 0.1996, 0.0005], ["Al", "4d", 0, 0.4004, 0.0001], ["Sb", "2b", 0, 0.5, 0.7476], ["Sb", "4d", 0, 0.0994, 0.7503], ["Sb", "4d", 0, 0.2999, 0.7506]], "relaxed_in": "r²SCAN+rVV10", "starting_structure": "a calculated one from the Materials Project"}, "values": {"net_doping_per_cm3": [1e+18, 1e+19, 1e+20, 1e+21], "seebeck_coefficient_microvolt_per_K": {"300 K": [-452, -268, -123, -50], "600 K": [-590, -394, -216, -89], "900 K": [-656, -468, -278, -120]}, "seebeck_coefficient_with_scattering_by_density_of_states_microvolt_per_K": {"300 K": [-333, -153, -55, -28], "600 K": [-471, -278, -117, -44], "900 K": [-538, -357, -177, -63]}, "seebeck_coefficient_by_axis_microvolt_per_K": {"a": {"300 K": [-448, -264, -121, -49], "600 K": [-585, -390, -212, -87], "900 K": [-654, -464, -274, -120]}, "b": {"300 K": [-476, -290, -136, -52], "600 K": [-610, -413, -230, -95], "900 K": [-667, -482, -291, -126]}, "c": {"300 K": [-446, -262, -118, -50], "600 K": [-584, -388, -211, -88], "900 K": [-650, -463, -274, -117]}}, "conductivity_over_relaxation_time_1e18_per_ohm_m_s": {"300 K": [0.11, 1.1, 9.5, 67], "600 K": [0.091, 0.9, 8.4, 65], "900 K": [0.079, 0.77, 7.5, 62]}, "conductivity_over_relaxation_time_by_axis_1e18_per_ohm_m_s": {"a": {"300 K": [0.17, 1.6, 14, 92], "600 K": [0.13, 1.3, 12, 89], "900 K": [0.11, 1.1, 10, 84]}, "b": {"300 K": [0.06, 0.6, 6.0, 50], "600 K": [0.057, 0.57, 5.6, 49], "900 K": [0.054, 0.53, 5.2, 47]}, "c": {"300 K": [0.11, 1.1, 8.9, 60], "600 K": [0.085, 0.84, 7.7, 58], "900 K": [0.072, 0.71, 6.8, 55]}}, "undoped_seebeck_coefficient_microvolt_per_K": {"600 K": -180, "900 K": -116}, "undoped_seebeck_coefficient_with_scattering_by_density_of_states_microvolt_per_K": {"600 K": 92, "900 K": 160}, "undoped_seebeck_coefficient_by_axis_microvolt_per_K": {"a": {"600 K": -382, "900 K": -252}, "b": {"600 K": 89, "900 K": 39}, "c": {"600 K": -144, "900 K": -75}}, "undoped_conductivity_over_relaxation_time_1e18_per_ohm_m_s": {"600 K": 0.00016, "900 K": 0.011}, "undoped_conductivity_over_relaxation_time_by_axis_1e18_per_ohm_m_s": {"a": {"600 K": 0.0002, "900 K": 0.014}, "b": {"600 K": 0.00013, "900 K": 0.0094}, "c": {"600 K": 0.00016, "900 K": 0.011}}, "undoped_carriers_of_each_sign_per_cm3": {"600 K": 1000000000000000.0, "900 K": 7.9e+16}, "fermi_level_above_the_conduction_band_bottom_eV": {"300 K": [-0.06, 0.01, 0.1, 0.28], "600 K": [-0.2, -0.08, 0.06, 0.27], "900 K": [-0.37, -0.19, 0.0, 0.25]}, "conductivity_mass_in_electron_masses": {"300 K": [0.25, 0.26, 0.3, 0.42], "600 K": [0.31, 0.31, 0.34, 0.43], "900 K": [0.36, 0.36, 0.38, 0.46]}, "seebeck_mass_in_electron_masses": {"300 K": [0.73, 0.79, 1.0, 1.7], "600 K": [1.1, 1.1, 1.2, 1.6], "900 K": [1.3, 1.3, 1.3, 1.5]}, "highest_power_factor_over_relaxation_time_1e10_W_per_m_K2_s": {"300 K": 18, "600 K": 54, "900 K": 92}, "doping_at_that_power_factor_per_cm3": {"300 K": 7e+20, "600 K": 7e+20, "900 K": 7e+20}, "seebeck_coefficient_at_that_power_factor_microvolt_per_K": {"300 K": -58, "600 K": -109, "900 K": -139}, "with_a_coefficient_of_at_least_100_microvolt_per_K": {"highest_power_factor_over_relaxation_time_1e10_W_per_m_K2_s": {"300 K": 15}, "doping_at_that_power_factor_per_cm3": {"300 K": 2e+20}, "seebeck_coefficient_at_that_power_factor_microvolt_per_K": {"300 K": -101}}, "gap_of_these_bands_eV": 1.09}, "ground_state": {"method": "r²SCAN+rVV10", "program": "dft", "energy_above_hull_meV_per_atom": 1, "magnetic_order": "none"}, "notes_on_the_results": {"notes": ["The bands have a gap of 1.09 eV, against a gap of 1.30 eV without spin–orbit coupling.", "Within 0.3 eV of their bottom, the conduction bands have minima at a point near k = (0, 0.01, 0.42) (2 valleys), at a point near k = (0.4, 0, 0) (2 valleys, 0.04 eV higher), at a point near k = (0, 1, 0.19) (2 valleys, 0.07 eV higher), at the zone-boundary point k = (0.5, 0, 0.5) (2 valleys, 0.18 eV higher) and further off at other points. Here k is in the reciprocal axes of the conventional cell. Valleys with a barrier of under 15 meV between them count as one. Where two bands cross, the interpolation can make the crossing look like a valley.", "The sums count the calculated bands' states within 1.2 eV of the band edges, with BoltzTraP2's limit on the Fermi function's argument (fd._FD_XMAX) set to 60. For the second set, our script finds the mean squared velocity at each energy in bins of 0.005 meV, on up to eight randomly shifted k-meshes.", "BoltzTraP2 interpolated the bands from 703 k-points that symmetry leaves distinct, and misses further points near the edges by about 1 meV. The crystal's lattice planes lie up to 10.9 Å apart, so each k-point near a band edge was put on a line of 16 across the zone, at right angles to those planes. As a check, the sums were repeated with lines of half as many, and with a Fourier series that is smoother from one line to the next, each time with other random shifts. That changes the given tables of Seebeck coefficients and conductivities by 3% or less, with a coefficient's size taken as at least 86 μV/K and at most 500.", "At 900 K and light doping, the undoped crystal's own electrons and holes shrink the second set's values. Those values then hang on the gap.", "The undoped values hang on the gap, and the coefficient above all on the assumption that electrons and holes have the same relaxation time. At 600 and 900 K the two sets disagree even in its sign, so the bands alone don't settle it. At 600 and 900 K they hold only for a perfect crystal, since a real one's defects can outnumber so few carriers. At 300 K so few carriers cross the gap that they aren't given.", "The highest power factor is sought among the dopings of 10¹⁷ to 10²¹ per cm³ that give the coefficient the carriers' own sign, and leave the Fermi level within 0.5 eV of the gap. At 300 K its coefficient is under 100 μV/K in size, so the carriers' own conduction of heat would leave a poor thermoelectric."]}, "run_times": {"this_property": ["r²SCAN single point, 2 runs (10 atoms): 7 s (36 k-points) and 18 s (200 k-points) on 4 vCPUs (Intel Xeon).", "r²SCAN single point with band energies, 3 runs (10 atoms, 36 k-points): from 9 s (bands at 10 k-points) to 20 s (bands at 62 k-points) on 4 vCPUs (Intel Xeon), summing to 43 s.", "r²SCAN+SOC single point with band energies, 3 runs (10 atoms, 36 k-points): from 24 s (bands at 4 k-points) to 3.1 min (bands at 122 k-points) on 4 vCPUs, summing to 4.2 min.", "r²SCAN+SOC single point with band energies, 3 runs (10 atoms, 36 k-points): from 42 s (bands at 132 k-points) to 4.1 min (bands at 223 k-points) on 16 vCPUs, summing to 8.3 min.", "BoltzTraP2, band interpolation and Boltzmann transport, 3 runs (10 atoms, 24 bands): from 56 s to 91 s (both of those: 703 irreducible k-points) on 4 vCPUs (Intel Xeon), summing to 3.8 min.", "BoltzTraP2, band interpolation and search for valleys (10 atoms, 24 bands, 262 irreducible k-points): 15 s on 4 vCPUs (AMD EPYC).", "Together these used 2.8 vCPU-hours."]}}